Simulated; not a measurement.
{"formula": "BaZnPF", "space_group": "P4/nmm", "property": "band gap under pressure", "method": {"name": "r²SCAN, from cells of slightly less and more volume with the shape and atoms relaxed, at 0 K", "program": "dft", "known_error": "In our tests of r²SCAN on nine mostly stiff crystals without moments, the gap's dE/d ln V was on average 1.0 eV from the measured one and its dE/dP 7 meV per GPa, though a soft crystal's error per GPa can be many times that."}, "caution": "Some of these results are doubtful; see the notes after them.", "values": {"gap_slope_with_pressure_meV_per_GPa": -2.3, "gap_slope_with_log_volume_eV": 0.14, "least_direct_gap_slope_with_log_volume_eV": 0.14, "hydrostatic_bulk_modulus_GPa": 59.9}, "structure": {"origin_choice": 2, "cell": {"a": 4.141, "c": 9.497}, "sites": [["Ba", "2c", 0.25, 0.25, 0.3312], ["Zn", "2a", 0.75, 0.25, 0], ["P", "2c", 0.25, 0.25, 0.8531], ["F", "2b", 0.75, 0.25, 0.5]], "relaxed_in": "r²SCAN", "starting_structure": "a measured one from the Crystallography Open Database"}, "ground_state": {"method": "r²SCAN", "program": "dft", "energy_above_hull_meV_per_atom": 0, "band_gap_eV": 0.72, "magnetic_order": "none"}, "notes_on_the_results": {"notes": ["With 2% less and more volume (steps of 0.02 in ln V), and the shape and atoms relaxed, the pressure changes by +1.25 and −1.14 GPa, which is a bulk modulus of 59.9 GPa. Each 1% of volume changes a by 0.30% and c by 0.40%.", "The r²SCAN gap changes by −5 meV when squeezed and by +1 meV when stretched, so dE/d ln V is 0.14 eV and dE/dP is −2.3 meV per GPa. The two sides differ, so that slope is rough.", "The gap stays direct, so the least direct gap has nearly the same slope.", "A slope of under 1 eV in the volume is within the method's error, so even its sign is unsure.", "The remaining notes are on the crystal's structure and ground state.", "At its size, the gap in r²SCAN is typically 20 to 40% too narrow, by our tests, and can be under half the real one."]}, "run_times": {"this_property": ["r²SCAN relaxation in a fixed cell, 5 runs (8 atoms, 256 k-points): from 8 s (1 step) to 17 s (3 steps) on 4 vCPUs, summing to 62 s.", "r²SCAN single point with band energies, 3 runs (8 atoms): from 9 s (144 k-points, bands at 54 k-points) to 9 s (128 k-points, bands at 30 k-points) on 4 vCPUs (AMD EPYC), summing to 27 s.", "Together these used 5.9 vCPU-minutes."]}}